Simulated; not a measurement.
{"formula": "Sc4RhPd2", "space_group": "R-3m", "property": "optical response and colour of a metal", "method": {"name": "r²SCAN", "program": "dft", "known_error": "In our tests on 21 metals, its reflectance near 633 nm missed the measured one by 4 percentage points in the median, but by 19 to 28 in copper, TiN and AuAl₂, and in an earlier test by 38 in VN."}, "notes": ["The spectrum is that of independent particles, without local fields or spin–orbit coupling. The free electrons' damping isn't calculated, but taken as 0.1 eV. The transitions between bands are smeared by 0.1 eV, and their lifetimes, which would smooth peaks and dips, are left out.", "A reflectance is a flat surface's at normal incidence, and the colour is that of its mirror reflection in daylight. They and ε are means over polarisations. The film is free-standing and has that mean ε, and the sunlight is AM1.5G. The sphere is far smaller than the wavelength, and a value for a range is a mean over photon energy.", "The lowest plasmon is taken as the first energy at which ε₁ rises through zero with an ε₂ under 2, or under 5 if that zero is sharp. The strongest peak of energy loss can lie far higher. Over 8 eV ε₁ often grazes zero, so the plasmon can be many eV wide, and another zero could have counted. Its energy hasn't been tested against measurement."], "values": {"unscreened_plasma_energy_of_free_electrons_eV": 3.54, "least_unscreened_plasma_energy_over_polarisations_eV": 3.33, "polarisation_of_plasmon_and_onset": "none, as they are those of the mean ε", "lowest_plasmon_eV": 11.48, "interband_onset_eV": null, "reflectance_percent": {"450 nm": 32, "550 nm": 47, "633 nm": 52, "650 nm": 52}, "permittivity_at_633_nm": {"ε1": -2.9, "ε2": 13}, "interband_ε2": {"0.5 eV": 53, "0.75 eV": 52, "1 eV": 42, "1.25 eV": 26, "1.5 eV": 17, "2 eV": 13, "3 eV": 8.1, "5 eV": 9.9}, "plasmonic_quality_−ε1/ε2_at_633_nm": 0.22, "colour_CIELAB": {"L*": 74, "a*": -1, "b*": 16, "C*": 16}, "sunlight_absorbed_by_an_opaque_piece_percent": 45, "daylight_through_a_10_nm_film_percent": 38, "width_of_hyperbolic_range_eV": 0.0, "absorption_of_a_small_sphere_in_water_um2_per_um3": {"400 to 700 nm": 23, "700 to 1350 nm": 6.6}, "mean_interband_ε2_from_800_to_2500_nm": 38}, "structure": {"cell": {"a": 4.572, "c": 22.536}, "sites": [["Sc", "6c", 0, 0, 0.1247], ["Sc", "6c", 0, 0, 0.3756], ["Rh", "3a", 0, 0, 0], ["Pd", "6c", 0, 0, 0.2517]], "relaxed_in": "r²SCAN", "starting_structure": "a guess, made by putting other elements into a known structure and scaling its cell"}, "ground_state": {"method": "r²SCAN", "program": "dft", "energy_above_hull_meV_per_atom": 49, "magnetic_order": "none"}, "notes_on_the_results": {"notes": ["The free electrons' plasma energy is 3.54 eV (3.6 across c and 3.3 along c). The mean ε₁ first rises through zero at 2.59 eV, but with an ε₂ of 7.4 that is too damped to count as a plasmon. The lowest zero that is sharp, or has little loss, is the plasmon at 11.48 eV.", "Up to 8 eV, the mean ε₂ of the transitions between bands has local peaks of 54 at 0.6 eV and 12 at 4.5 eV. It is already over 1 at 0.3 eV, the lowest energy that is looked at, so no onset is given. A clear window, in which it stays under 1 just above the plasmon, is looked for only where the plasmon lies under 5 eV.", "At 633 nm, depending on the polarisation, it reflects 53% across c and 49% along c, a contrast of 4 points.", "Between 0.5 and 5 eV, a small sphere of it in water absorbs with its most prominent peak at 2.57 eV, where its cross-section for each volume is 31 μm² per μm³ and ε is −0.26 + 7.2i. By 5 eV that cross-section has risen further, to 53. The sphere's plasmon needs ε₁ near −3.5 and a small ε₂.", "From 0.44 eV to 0.68 eV, ε₁ is negative for one polarisation and positive for another. But to count as hyperbolic it has to be larger in size than ε₂ in both, and no such range is 0.05 eV wide. Within that stretch it comes nearest at 0.56 eV, where ε is −6.1 + 55i across c and 4.7 + 70i along c."]}, "run_times": {"this_property": ["r²SCAN single point with independent-particle optics (7 atoms, 500 k-points, 124 bands, k·p interpolation between the k-points): 72 s on 4 vCPUs (AMD EPYC)."]}}